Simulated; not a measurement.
{"film": "amorphous In–Ga–Zn oxide (In:Ga:Zn = 3:2:1)", "defect": "one added F", "series": "Added F atoms in amorphous In–Ga–Zn oxide (In:Ga:Zn = 3:2:1), from site to site", "method": "Plane-wave PAW DFT in our DFT code, at the one k-point (¼, ¼, ¼) and at the film's own fixed lattice. r²SCAN found the structures, with the middle of a smooth cutoff at 330 eV in the searches and then at 540 eV. HSE06, DD-PBE0 and HISS are single points at those structures, at 510 eV. DD-PBE0 has 1/ε∞ = 0.267 of exact exchange, by the film's calculated ε∞, and HISS is a double range-separated hybrid. An even number of electrons was relaxed without spin, and then tested for a lower magnetic state in r²SCAN, but not in the hybrids. \"HSE06, relaxed\" is no single point, but has each structure converged again in HSE06. At each charge DFT relaxed starting structures about the site. Where a first round of those gave a form of the wanted sort, with an even number of electrons, a learned potential proposed more. The lowest form of that sort was taken, which needn't be the lowest in the cell. Where hops were searched, it then settled, step by step, into any lower minimum that it reaches with its charge kept, either over less than 0.2 eV or, if that minimum is no hop away, by a way no higher than its lowest hop. The film wasn't annealed about it. Only the ion F⁻ was searched, between the film's atoms or in the place of an O that it pushes out. The first starts lay within about 3.5 Å of the chosen O, and were followed wherever they relaxed to. A formation energy has the Fermi level at the same method's conduction edge, counts F from ½F₂ at rest, and has Kumagai and Oba's correction for a charge's images. The edges are from a 2×2×2 mesh through Γ. Electrons that spread over more than a quarter of the atoms are the band's, and give no value. Atoms' charges and spins, lengths and harmonic wavenumbers are r²SCAN's, the last with all but the defect's own atoms held. A free energy adds the ideal gases, those atoms' modes and an O₂'s spin states, less the chosen O's three modes for each O of the film that those atoms include or replace, and no other change in the film's vibrations or edges. To see whether the glass itself had relaxed, each of r²SCAN's forms was undone and relaxed, which can miss a gain. A form one hop away wasn't, and may include one. It's the end of a hop that was recorded, and others may end lower. In, Ga and Zn count as bonded to O, F or N within 2.65, 2.35 and 2.5 Å, and to Cl within 0.35 more. Two anions are bonded within 2.1 Å, or 2.3 with Cl. A metal's count of O leaves out an added O₂. Its bond to O is broken or made if it passes that length by 0.15 Å on both sides. Coordinates are in Å from the middle of the defect's anions, or from the O that has most of a lone hole, as are a form's distances to the chosen site and to other forms. The film's change leaves out any atom that is added or taken out, with its bonds.", "film's_making": "The film is modelled by 8 cubic, periodic and stoichiometric cells of 174 atoms, with no surface and no hydrogen of their own. A learned potential cooled each from a melt, at 10 K/ps from 1,900 to 700 K, at no pressure. r²SCAN relaxed the cells to zero pressure, though a cube keeps a shear stress of about 1 GPa, and aged them: it put a vacancy (neutral, and +2) or a proton at each O, or a hydride beside each metal atom, relaxed, undid that and relaxed again, and kept any form that was over 0.04 eV lower with no O–O or metal–metal bond. A wider search can still find lower ones. A sputtered or ALD film isn't made so, and its structure may differ.", "known_errors": "At 30 sites of ten such defects in three compositions, r²SCAN's search was repeated with up to twice the starts and other random shakes. Of their 55 forms, 51 kept their energy within 0.05 eV. The other four differed by 0.3 to 0.5 eV (20 to 35% of r²SCAN's mean gap), two each way, so a search can miss a lower form. In cells four times as large, relaxed again in r²SCAN at the lower cutoff and with no new search, 55 formation energies moved by 0.13 eV, and 39 levels by 0.12 (root mean squares; both about 9% of that gap). Those of charged added O, of two holes and of two trapped electrons moved by up to 0.5. At the same structures, 16 r²SCAN levels differed in VASP by 0.04 eV, and 47 formation energies by 0.08 (root mean squares; 3 and 6% of that gap).", "lab_check": "No energy or level of this defect in an amorphous film was compared with a measurement, so those and their trends with composition are unchecked. In crystals, the enthalpies of making ZnF₂ and GaF₃ from their metals' oxides and F₂, with O₂ given off, were compared with measured ones, at 298 K and with r²SCAN's harmonic modes. HSE06's were 2.5% off (0.05 eV for each F; a root mean square), within our bar of 0.2 eV, r²SCAN's and DD-PBE0's 3%, and HISS's 6%. HSE06's gap of amorphous InGaZnO₄ is 21% under measured ones, and DD-PBE0's and HISS's are 8 to 9% over.", "cell": {"atoms": "In36 Ga24 Zn12 O102", "side_Å": 13.08, "film's_density_g/cm³": 6.15}, "site": "cell 8, site 107, an O that was chosen at random, apart from its cell's others", "cell's_gap_eV": {"r²SCAN": 1.42, "HSE06": 2.54, "DD-PBE0": 3.39, "HISS": 3.45, "HSE06, relaxed": 2.6}, "calculated_static_permittivity_in_the_correction": 14.0, "charges": [{"charge": "−1", "starting_structures": "45", "it_is": "a fluoride ion", "its_anions": [{"atom": "F", "its_metals_(and_how_many_O_each_has)": "Zn at 2.06 Å (4 O), Zn at 2.16 Å (5 O), In at 2.58 Å (5 O)", "Bader_charge_e": -0.82}], "from_the_chosen_site_Å": 2.74, "film's_change": {"furthest_move": "O by 1.78 Å", "move_over_0.5_Å": "3 O", "bonds_broken": "1 In–O", "bonds_made": "2 In–O"}, "atoms_within_3.5_Å_xyz": "F 0.00 0.00 0.00; Zn 1.36 1.52 -0.26; Zn -0.76 -0.81 1.85; In 0.27 -0.70 -2.46; O 0.62 1.30 -2.15; O 0.76 -2.08 1.60; O -2.17 -1.74 0.58; O -2.27 0.94 1.47; O 0.30 2.73 0.96; O -1.92 -0.85 -2.03; O 0.19 -2.58 -1.36; Zn -1.57 2.55 0.34; In -3.02 -0.05 -0.30; Ga 1.43 -2.79 0.05; O 0.06 0.49 3.21; O 2.99 1.09 0.69; Ga -1.63 -2.70 -0.91; O -2.73 1.82 -1.21", "its_own_atoms'_wavenumbers_cm⁻¹": [348, 220, 151], "formation_energy_eV": {"r²SCAN": -3.33, "HSE06": -3.34, "DD-PBE0": -3.75, "HISS": -4.06, "HSE06, relaxed": -3.37}, "of_which_the_images'_correction_in_r²SCAN_eV": 0.09, "to_add_for_a_free_energy_eV": {"against": "1 bar of F₂", "100 °C": 0.31}}], "notes": ["At charge −1, this is the form into which it settled while its hops were searched, 0.30 eV under the first search's lowest in r²SCAN.", "At charge −1, the film doesn't go back once the defect is undone, but in r²SCAN stays 0.06 eV over where it began."], "note_on_the_runs": "A run of rough relaxations has up to four, with the time of all and the steps of the longest.", "run_times": ["rough r²SCAN relaxations of a search, in our DFT code, 15 runs (174 to 175 atoms): 341 to 2,637 s each on 4 vCPUs (AMD EPYC, AMD EPYC 9755, Intel Xeon).", "relaxations with a learned potential, and not DFT (175 atoms): 8 s on one shared H100.", "r²SCAN relaxation and single point, in our DFT code, 4 runs (174 to 175 atoms): 195 to 527 s each on 8 vCPUs (Intel Xeon).", "single points in HSE06, DD-PBE0, HISS, with the search for lower states, in our DFT code, 3 runs (174 to 175 atoms): 41 to 48 s each on one H100.", "HSE06 relaxation and single point, in our DFT code, 3 runs (174 to 175 atoms): 24 s each on one H100.", "r²SCAN force constants by finite differences, in our DFT code, 3 runs (174 to 175 atoms): 194 to 511 s each on 8 vCPUs (AMD EPYC, Intel Xeon).", "the molecule F₂ in each method, with its modes, in our DFT code (2 atoms): 270 s on 8 vCPUs (AMD EPYC).", "single points in r²SCAN, HSE06, DD-PBE0, HISS, with the search for lower states, in our DFT code (174 atoms): 135 s on one H100.", "single points in HSE06, with the search for lower states, in our DFT code (174 atoms): 41 s on one H100."]}